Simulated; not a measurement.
{"material": "amorphous Si₃₀Ge₂₀Se₃₁Te₁₉", "nominal_atomic_percent": {"Ge": 20.0, "Se": 31.0, "Si": 30.0, "Te": 19.0}, "how_its_cells_were_made": "A learned potential (a NEP) cooled 6 melts of about 100 atoms (starting temperature 1200 K) at 0.7 K/ps, under 0.3 GPa, and another, PET-MAD, annealed them. VASP, in r²SCAN+rVV10 without spin, then relaxed each glass's atoms and volume at 0 K. The melts were cooled under a load, which was chosen to bring six trial glasses near their measured densities. So fast a quench leaves more disorder than a real glass has, and the composition may really crystallise or unmix.", "cell": "Number 4 of 6. One cell's values scatter about the glass's.", "atoms_in_the_cell": {"Ge": 20, "Se": 31, "Si": 30, "Te": 19}, "structure": {"method": "A learned potential's quench, last relaxed in r²SCAN+rVV10 by our DFT code.", "cubic_cell_side_angstrom": 14.25, "positions_angstrom": {"Ge": [[0.52, 0.14, 7.89], [8.47, 4.57, 13.32], [4.63, 5.64, 1.6], [3.31, 13.32, 14.08], [5.06, 6.1, 11.06], [0.48, 8.06, 0.76], [4.63, 11.03, 8.69], [5.12, 1.58, 6.82], [8.92, 4.73, 1.53], [0.06, 7.29, 11.51], [11.16, 4.74, 2.75], [12.89, 4.85, 8.68], [11.57, 6.53, 13.13], [7.75, 13.44, 6.5], [6.92, 5.52, 2.69], [0.74, 7.57, 3.19], [2.2, 11.84, 5.19], [0.54, 9.77, 8.35], [2.8, 3.01, 0.17], [14.16, 9.75, 12.09]], "Se": [[7.21, 4.4, 4.86], [7.36, 12.91, 1.39], [11.55, 13.53, 9.95], [8.89, 10.84, 13.24], [9.46, 10.13, 2.65], [4.66, 1.1, 14.11], [0.59, 6.91, 6.24], [3.7, 4.47, 5.87], [0.67, 4.17, 3.5], [9.68, 0.39, 13.18], [9.32, 6.86, 6.55], [6.64, 9.05, 7.47], [10.03, 13.79, 5.68], [1.01, 1.57, 1.06], [9.44, 9.14, 10.01], [10.64, 2.94, 10.88], [7.14, 12.66, 10.01], [7.6, 1.44, 7.81], [8.34, 2.35, 1.83], [4.64, 7.73, 4.41], [3.17, 12.62, 2.11], [2.21, 9.66, 0.2], [6.2, 11.15, 4.47], [4.15, 3.2, 2.4], [12.78, 9.99, 9.94], [4.28, 13.32, 7.29], [2.45, 1.16, 4.9], [10.43, 3.18, 6.88], [3.25, 9.92, 6.77], [4.6, 11.62, 12.88], [6.72, 2.18, 11.26]], "Si": [[3.05, 0.93, 10.52], [6.59, 7.83, 3.15], [8.05, 7.62, 11.0], [5.04, 0.76, 11.85], [10.02, 0.74, 10.9], [6.21, 13.04, 12.1], [12.28, 4.42, 6.38], [11.45, 8.05, 9.61], [0.87, 0.91, 11.53], [10.1, 1.73, 5.09], [8.63, 9.01, 6.23], [12.24, 6.15, 10.77], [2.61, 13.66, 8.82], [0.82, 5.6, 8.13], [8.06, 2.43, 4.06], [7.85, 0.64, 9.93], [11.25, 7.93, 7.26], [2.15, 3.78, 7.48], [2.69, 3.32, 4.15], [1.39, 11.31, 1.51], [13.42, 0.62, 9.83], [0.94, 2.0, 6.44], [8.1, 13.0, 13.48], [7.9, 10.68, 1.05], [5.24, 9.48, 5.7], [7.85, 9.52, 4.11], [12.79, 2.87, 10.02], [12.58, 6.69, 5.81], [13.59, 3.02, 5.04], [1.06, 14.23, 13.71]], "Te": [[2.08, 11.46, 10.05], [12.47, 9.13, 14.15], [10.72, 10.35, 6.65], [6.38, 0.54, 4.51], [13.71, 12.51, 0.31], [12.25, 7.41, 3.4], [0.38, 10.3, 3.63], [7.48, 5.52, 9.85], [0.28, 3.33, 11.82], [12.12, 4.36, 0.28], [5.82, 8.74, 11.31], [1.45, 6.2, 13.46], [14.1, 12.33, 6.48], [3.71, 3.13, 9.42], [1.95, 7.35, 9.64], [5.95, 9.06, 1.02], [5.71, 4.81, 13.51], [8.94, 7.22, 13.4], [12.15, 1.56, 3.58]]}}, "density": {"method": "The volume that VASP's r²SCAN+rVV10 gave after the learned potential's quench.", "known_error": "It was about 4% under the measured density in 32 chalcogenide glasses and films.", "g_per_cm3": 4.11}, "thermal_conductivity": {"method": "Calculated by the harmonic theory of Allen and Feldman, in r²SCAN+rVV10 without spin, by our plane-wave PAW DFT code. That relaxed the cell's atoms again at its volume, to 0.003 eV/Å, and found its force constants by perturbation theory, at 300 eV and Γ. They were interpolated to 4×4×4 wavevectors, with the long-ranged forces of the Born charges. A mode's diffusivity sums its couplings to the others by the heat flux, and we gave that sum's delta function a Gaussian's standard deviation of 0.47 meV, which is four spacings of the lower half of the modes. The modes have Bose–Einstein statistics, and the structure is frozen at every temperature. Anharmonicity, the long free paths of sound waves, any electrons' heat and a film's interfaces are left out.", "known_error": "It usually reads low, and it failed its check on changes. For about 35 chalcogenide glasses and films at room temperature, it gave a median of about 0.75 of the measured value, and 0.6 to 1.15 for eight in ten. Most bulk selenides read about 0.7, as did Ge₂Sb₂Te₅, the best-measured film, while one laboratory's films and two Te-rich glasses mostly read high. It followed the changes among bulk Ge–Ga–Se glasses, but among like tellurides it did worse than assuming none. Other temperatures are unchecked, and many such glasses soften or crystallise below 600 K.", "at_300_k_w_per_m_k": 0.166, "along_x_y_and_z_at_300_k_w_per_m_k": [0.161, 0.148, 0.189], "by_temperature_w_per_m_k": {"100 K": 0.146, "150 K": 0.156, "200 K": 0.162, "250 K": 0.164, "300 K": 0.166, "400 K": 0.168, "500 K": 0.169, "600 K": 0.169}}, "dielectric_response": {"method": "Perturbation theory in r²SCAN+rVV10 by our DFT code, on one shifted k-point, with the ions' part from the harmonic modes at Γ. One soft mode can dominate that part in a cell.", "known_error": "These weren't checked against measurements, and defect levels in a quenched cell's gap can inflate them. In 99 chalcogenide cells the electronic constant was a median 6% above that of a method in VASP, and the static one 9%. In this cell, the program warned that the k-points may be too few for this response.", "electronic_dielectric_constant": 9.49, "static_dielectric_constant": 15.4, "mean_born_charges_e": {"Ge": 1.51, "Se": -1.58, "Si": 1.48, "Te": -1.36}}, "run_times": ["r²SCAN+rVV10 relaxation, perturbation theory with a field and Allen–Feldman sums in our DFT code (100 atoms): 679 s on 16 vCPUs (AMD EPYC)."]}